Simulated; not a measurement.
{"formula": "RbAgPaTe3", "space_group": "P2_1/m", "property": "band gap", "method": {"name": "HSE06, without phonons or spin–orbit coupling", "program": "dft", "known_error": "We have no test on such magnets, and in our tests on four magnetic dioxides of actinides HSE06 missed the measured gap by 0.3 eV on average."}, "notes": ["Whether the gap is direct is judged in the zone of the magnetic cell, which is twice as large as the crystal's primitive cell and folds its bands.", "Spin–orbit coupling, which is left out, splits a partly filled f shell, and may change this gap markedly.", "The remaining notes are on the crystal's structure and ground state.", "Few compounds of Pa have been made, so a missing competing phase is likelier than usual.", "A partly filled 5f shell has several states in r²SCAN, and a calculation can end in one that is up to 0.1 eV per atom above the lowest, with another gap and another ranking of the magnetic orders.", "r²SCAN+rVV10 can choose the wrong magnetic order, or give one to a crystal that really has none."], "caution": "The crystal's structure or ground state is in some doubt; see the notes after the results.", "values": {"band_gap_eV": 1.43, "gap_type": "indirect, but nearly direct", "least_direct_gap_eV": 1.45, "band_gap_with_spin_orbit_eV": null}, "structure": {"cell": {"a": 9.603, "b": 4.515, "c": 10.45, "beta": 108.61}, "sites": [["Rb", "2e", 0.2854, 0.25, 0.2428], ["Ag", "2e", 0.4198, 0.25, 0.9107], ["Pa", "2e", 0.8119, 0.25, 0.3387], ["Te", "2e", 0.3947, 0.25, 0.6316], ["Te", "2e", 0.7368, 0.25, 0.0365], ["Te", "2e", 0.9595, 0.25, 0.6547]], "relaxed_in": "r²SCAN+rVV10", "starting_structure": "a calculated one, made by putting other elements into a structure from the Materials Project or the Crystallography Open Database and relaxing it with the learned potential PET-OMat"}, "ground_state": {"method": "r²SCAN+rVV10", "program": "dft", "energy_above_hull_meV_per_atom": 30, "band_gap_eV": 0.71, "band_gap_with_spin_orbit_eV": 0.54, "magnetic_order": "antiferromagnetic"}, "notes_on_the_results": {"notes": ["HSE06 with spin–orbit coupling isn't set up here for magnets. The change that the coupling makes in r²SCAN+rVV10 would leave a gap of 1.26 eV, but what it does to this partly filled shell there needn't hold in HSE06.", "The remaining notes are on the crystal's structure and ground state.", "The crystal's relaxation moved far from the starting structure.", "The crystal lies 30 meV per atom above another structure of this formula, one from OQMD in space group Cmcm.", "The ground state's moments on protactinium are the spins alone, without the orbital moments that spin–orbit coupling brings. The real moments on protactinium, and their order, may be quite different, or they may vanish.", "The ground state's band edges weren't searched for again with spin–orbit coupling, so its gap with that may be too wide."]}, "run_times": {"this_property": ["HSE06 single point with band energies, 2 runs (24 atoms, 8 k-points, bands at 4 k-points, spin-polarised): 29 to 46 min each on 32 vCPUs (Intel Xeon).", "PBEsol+U single point, 2 runs (24 atoms, 4 k-points, spin-polarised): 38 s to 14 min each on 4 vCPUs (Intel Xeon).", "PBEsol+U search for the lowest filling of the orbitals (24 atoms, 4 k-points, spin-polarised, light settings): 7.5 min on 4 vCPUs (Intel Xeon).", "Together these used 41 vCPU-hours."]}}